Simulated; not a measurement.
{"formula": "In8IrO8", "space_group": "Fm-3m", "property": "electric field gradients and quadrupole couplings", "method": {"name": "r²SCAN", "program": "dft", "known_error": "In our tests on 74 crystals, none a known magnet or with a U, 83 quadrupole couplings lay typically 10% from the measured ones, but small ones can be far off, and in four salts with nearly degenerate d orbitals Fe's Mössbauer splittings were mostly 1.6 to 3 times too large."}, "notes": ["The gradients are for atoms at rest. Vzz is the tensor's principal value of largest size. A coupling is the size of eQVzz/h, for the isotope's tabulated quadrupole moment Q (Stone, IAEA, INDC(NDS)-0833, 2021). A site's number counts its element's sites in the structure's order.", "Spin–orbit coupling is left out, which can move the gradients at and beside In and Ir. In our tests it moved some heavy elements' by next to nothing, and Bi's in Bi₂Se₃ by over half.", "The gradients are those of the magnetic state, whose order, uneven filling of the orbitals or slight distortion can give a site a gradient or an asymmetry that the structure's symmetry forbids. Where it makes a site's atoms differ, the largest is given. An NQR line leaves out the hyperfine field of that order, which would split it.", "The remaining notes are on the crystal's structure and ground state.", "Without a U, r²SCAN can turn an insulating oxide or halide with moments into a metal.", "r²SCAN can give a metal moments that are too large, or that the real one lacks, and can choose the wrong order."], "caution": "Some of these results are doubtful; see the notes after them.", "values": {"sites": {"In1": {"Vzz_1e21_V_per_m2": 0.0}, "In2": {"Vzz_1e21_V_per_m2": -13.2, "asymmetry": 0.0, "Vzz_axis": "along ⟨100⟩", "isotope": "115In", "quadrupole_coupling_size_MHz": 246, "highest_NQR_line_MHz": 41.0}, "Ir": {"Vzz_1e21_V_per_m2": 0.0}, "O": {"Vzz_1e21_V_per_m2": 3.59, "asymmetry": 0.0, "isotope": "17O", "quadrupole_coupling_size_MHz": 2.22, "highest_NQR_line_MHz": 0.667}}}, "structure": {"cell": {"a": 10.26}, "sites": [["In", "8c", 0.25, 0.25, 0.25], ["In", "24e", 0.2557, 0, 0], ["Ir", "4a", 0, 0, 0], ["O", "32f", 0.3662, 0.3662, 0.3662]], "relaxed_in": "r²SCAN", "starting_structure": "a guess, made by putting other elements into another crystal's structure, and relaxing or resizing it with learned potentials"}, "ground_state": {"method": "r²SCAN", "program": "dft", "energy_above_hull_meV_per_atom": 47, "magnetic_order": "ferromagnetic", "kind_of_order_is_decided_in_this_method": false}, "notes_on_the_results": {"notes": ["By Löwdin's projections, In2's p orbital along the axis of Vzz holds 0.58 electrons, and the two across it 0.40 each on average. These counts move charge from anions to cations, so they compare only between sites with like neighbours, and to about 0.03 electron. In our tests an imbalance of under 0.2 electron followed the gradient poorly.", "At O, a coarser mesh of k-points may change the gradient by up to a quarter, or by 0.04 × 10²¹ V/m² where it is small.", "The remaining notes are on the crystal's structure and ground state.", "The ground state's Fermi level lies less than 0.1 eV below a gap of about 1.0 eV, with 1 hole between them for every 17 atoms."]}, "run_times": {"this_property": ["r²SCAN single point with electric field gradients, 2 runs (17 atoms, spin-polarised): 13 s (7×7×7 k-mesh) and 21 s (9×9×9 k-mesh) on 16 vCPUs (AMD EPYC).", "r²SCAN single point (17 atoms, 7×7×7 k-mesh, spin-polarised): 19 s on 16 vCPUs (AMD EPYC).", "Together these used 14 vCPU-minutes."]}}